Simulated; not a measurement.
{"series": "Binding of C₇H₅N₂⁻, to give M(II) with 1 × benzimidazole, at a net charge of +1", "what_changes": "the element M", "about": "These values are gathered from the members' own records, and the series may have further members that aren't given here. A pair of members is compared in the methods that have both. The methods disagree on it if two put it in opposite orders, each by more than any stated margin, and it's otherwise too close to tell if one is within that margin. Signs are counted likewise. A percentage is null where the mean size is within the margin. Agreement between methods doesn't show that they're right.", "quantities": [{"quantity": "log₁₀ K of binding, with 12 outer waters", "methods_and_checks": ["Single points in def2-TZVPD and SMD water, with any CCSD(T) in a local approximation (DLPNO) and near its basis limit, on B3LYP-D4's structures and vibrations of the lowest forms that a learned potential proposed, at 25 °C. Any CCSD(T) has ωB97M-V's outer waters. All methods share their arrangements, which scatter by about 6 kJ/mol a solute, so small differences between members may be chance. Against 553 binding constants that were measured, or follow from measured constants, ωB97M-V's values with 12 outer waters were 2.5 powers of ten off on average (50% of their mean size), with a mean error of +1.8. The other methods' average misses were: PBE0-D3(BJ) 3.3, r²SCAN-D4 2.9, CCSD(T) 2.5 (on 131). Between like-charged cases that differ only in the ion or the ligand, the 2741 changes were off by 67% of their measured mean size, and 92% of the 1754 of a power of ten or more had the right sign. Within one oxidation state, the 2708 changes were off by 67% of their measured mean size, and 92% of the 1736 of a power of ten or more had the right sign. The check of ωB97M-V, whose marks were 2 powers of ten, 50% and 85%, was missed."], "members": [{"member": "Co", "note": "[Co(H₂O)₆]²⁺ + C₇H₅N₂⁻ ⇌ [Co(C₇H₆N₂)(OH)(H₂O)₃]⁺ + 2 H₂O.", "ωB97M-V": 7.3, "PBE0-D3(BJ)": 8.8, "r²SCAN-D4": 8.3}, {"member": "Ni", "note": "[Ni(H₂O)₆]²⁺ + C₇H₅N₂⁻ ⇌ [Ni(C₇H₅N₂)(H₂O)₅]⁺ + H₂O.", "ωB97M-V": 9.9, "PBE0-D3(BJ)": 9.6, "r²SCAN-D4": 9.1}, {"member": "Cu", "note": "[Cu(H₂O)₆]²⁺ + C₇H₅N₂⁻ ⇌ [Cu(C₇H₆N₂)(OH)(H₂O)₃]⁺ + 2 H₂O.", "ωB97M-V": 12.1, "PBE0-D3(BJ)": 11.9, "r²SCAN-D4": 12.4}, {"member": "Zn", "note": "[Zn(H₂O)₆]²⁺ + C₇H₅N₂⁻ ⇌ [Zn(C₇H₆N₂)(OH)(H₂O)₂]⁺ + 3 H₂O.", "ωB97M-V": 9.6, "PBE0-D3(BJ)": 12.9, "r²SCAN-D4": 9.6, "CCSD(T)": 11.9}], "agreement": {"margin": 0.5, "all methods": {"on_each_member's_sign": {"agree": 4, "disagree": 0}, "on_each_pair's_order": {"agree": 4, "disagree": 1, "too_close_to_tell": 1}}, "PBE0-D3(BJ) against ωB97M-V": {"on_each_member's_sign": {"agree": 4, "disagree": 0}, "on_each_pair's_order": {"agree": 4, "disagree": 1, "too_close_to_tell": 1}, "mean_difference": 1.08, "mean_absolute_difference_as_percent_of_the_mean_size": 13.6, "mean_absolute_difference_in_changes_between_members_as_percent_of_their_mean_size": 85.0}, "r²SCAN-D4 against ωB97M-V": {"on_each_member's_sign": {"agree": 4, "disagree": 0}, "on_each_pair's_order": {"agree": 5, "disagree": 0, "too_close_to_tell": 1}, "mean_difference": 0.125, "mean_absolute_difference_as_percent_of_the_mean_size": 5.4, "mean_absolute_difference_in_changes_between_members_as_percent_of_their_mean_size": 38.8}}}, {"quantity": "log₁₀ K of binding, with no outer waters", "methods_and_checks": ["Single points in def2-TZVPD and SMD water, with any CCSD(T) in a local approximation (DLPNO) and near its basis limit, on B3LYP-D4's structures and vibrations of the lowest forms that a learned potential proposed, at 25 °C. Each species' form was chosen by ωB97M-V, allowing for outer waters, and so needn't be its lowest without them, or in another method. Against 553 binding constants that were measured, or follow from measured constants, ωB97M-V's values with no outer waters were 9.3 powers of ten off on average (185% of their mean size), with a mean error of +9.3. The other methods' average misses were: PBE0-D3(BJ) 10.0, r²SCAN-D4 10.1, LC-ωPBE-D3(BJ) 10.4, CCSD(T) 9.1 (on 188). Between like-charged cases that differ only in the ion or the ligand, the 2741 changes were off by 121% of their measured mean size, and 93% of the 1754 of a power of ten or more had the right sign. Within one oxidation state, the 2708 changes were off by 120% of their measured mean size, and 93% of the 1736 of a power of ten or more had the right sign. The check of ωB97M-V, whose marks were 2 powers of ten, 50% and 85%, was missed."], "members": [{"member": "Co", "note": "[Co(H₂O)₆]²⁺ + C₇H₅N₂⁻ ⇌ [Co(C₇H₆N₂)(OH)(H₂O)₃]⁺ + 2 H₂O.", "ωB97M-V": 9.1, "PBE0-D3(BJ)": 10.7, "r²SCAN-D4": 10.7, "LC-ωPBE-D3(BJ)": 13.1}, {"member": "Ni", "note": "[Ni(H₂O)₆]²⁺ + C₇H₅N₂⁻ ⇌ [Ni(C₇H₅N₂)(H₂O)₅]⁺ + H₂O.", "ωB97M-V": 9.6, "PBE0-D3(BJ)": 10.2, "r²SCAN-D4": 9.7, "LC-ωPBE-D3(BJ)": 11.2}, {"member": "Cu", "note": "[Cu(H₂O)₆]²⁺ + C₇H₅N₂⁻ ⇌ [Cu(C₇H₆N₂)(OH)(H₂O)₄]⁺ + H₂O.", "ωB97M-V": 15.0, "PBE0-D3(BJ)": 15.5, "r²SCAN-D4": 16.4, "LC-ωPBE-D3(BJ)": 17.9}, {"member": "Zn", "note": "[Zn(H₂O)₆]²⁺ + C₇H₅N₂⁻ ⇌ [Zn(C₇H₆N₂)(OH)(H₂O)₂]⁺ + 3 H₂O.", "ωB97M-V": 11.6, "PBE0-D3(BJ)": 13.4, "r²SCAN-D4": 10.6, "LC-ωPBE-D3(BJ)": 16.4, "CCSD(T)": 13.9}], "agreement": {"margin": 0.5, "all methods": {"on_each_member's_sign": {"agree": 4, "disagree": 0}, "on_each_pair's_order": {"agree": 4, "disagree": 0, "too_close_to_tell": 2}}, "PBE0-D3(BJ) against ωB97M-V": {"on_each_member's_sign": {"agree": 4, "disagree": 0}, "on_each_pair's_order": {"agree": 5, "disagree": 0, "too_close_to_tell": 1}, "mean_difference": 1.12, "mean_absolute_difference_as_percent_of_the_mean_size": 9.9, "mean_absolute_difference_in_changes_between_members_as_percent_of_their_mean_size": 24.9}, "r²SCAN-D4 against ωB97M-V": {"on_each_member's_sign": {"agree": 4, "disagree": 0}, "on_each_pair's_order": {"agree": 4, "disagree": 0, "too_close_to_tell": 2}, "mean_difference": 0.525, "mean_absolute_difference_as_percent_of_the_mean_size": 9.1, "mean_absolute_difference_in_changes_between_members_as_percent_of_their_mean_size": 46.2}, "LC-ωPBE-D3(BJ) against ωB97M-V": {"on_each_member's_sign": {"agree": 4, "disagree": 0}, "on_each_pair's_order": {"agree": 5, "disagree": 0, "too_close_to_tell": 1}, "mean_difference": 3.32, "mean_absolute_difference_as_percent_of_the_mean_size": 29.4, "mean_absolute_difference_in_changes_between_members_as_percent_of_their_mean_size": 54.3}}}, {"quantity": "the product's shortest bond from the centre to that ligand, in Å", "methods_and_checks": ["B3LYP-D4 in C-PCM water, with no outer waters. Each species' form was chosen by ωB97M-V, allowing for outer waters, and so needn't be its lowest without them, or in another method."], "members": [{"member": "Co", "note": "In [Co(C₇H₆N₂)(OH)(H₂O)₃]⁺.", "B3LYP-D4": 2.04}, {"member": "Ni", "note": "In [Ni(C₇H₅N₂)(H₂O)₅]⁺.", "B3LYP-D4": 2.01}, {"member": "Cu", "note": "In [Cu(C₇H₆N₂)(OH)(H₂O)₄]⁺.", "B3LYP-D4": 1.984}, {"member": "Zn", "note": "In [Zn(C₇H₆N₂)(OH)(H₂O)₂]⁺.", "B3LYP-D4": 1.99}]}]}